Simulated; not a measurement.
{"formula": "Sr3La4O9", "space_group": "R3", "property": "relaxed structure and formation energy", "method": {"name": "r²SCAN", "program": "dft", "known_error": "On oxides and halides in our tests, it missed measured formation enthalpies by 0.07 eV per atom and volumes by 1% on average. Its competing phases and elements may have used any of our builds. Put on one zero, their energies agreed within 0.13 meV per atom in nine of ten, but about one magnetic run in fifty ended in another state."}, "notes": ["A learned potential took the relaxation's first steps, and DFT finished it. No distortion of lower symmetry was looked for, except any that an order of spins or orbitals brings, so the crystal may be unstable against one.", "The hull is built from a list of measured and predicted phases of these elements, in the same method. Most of those were relaxed by a learned potential and then loosely by DFT, which in a few left the potential's cell as it was.", "A label such as Sr1 counts that element's sites, in the structure's order.", "The formation energy is relative to fcc Sr (ferromagnetic in r²SCAN, unlike the real metal; the moments lower that metal by about 8 meV per Sr atom), double hcp La and O₂ molecules.", "The relaxed crystal is itself among the listed phases, one from the Materials Project.", "The gap in r²SCAN is typically 20 to 30% too narrow, by our tests."], "structure": {"cell": {"a": 6.197, "c": 26.864}, "sites": [["Sr", "3a", 0, 0, 0], ["Sr", "3a", 0, 0, 0.1804], ["Sr", "3a", 0, 0, 0.5676], ["La", "3a", 0, 0, 0.3085], ["La", "3a", 0, 0, 0.4365], ["La", "3a", 0, 0, 0.7412], ["La", "3a", 0, 0, 0.8727], ["O", "9b", 0.0002, 0.6186, 0.1522], ["O", "9b", 0.0206, 0.6443, 0.0376], ["O", "9b", 0.0496, 0.3376, 0.9239]], "relaxed_in": "r²SCAN", "before_relaxation": {"source": "a calculated one from the Alexandria database", "space_group": "R3", "cell": {"a": 6.227, "c": 26.978}, "sites": [["Sr", "3a", 0, 0, 0], ["Sr", "3a", 0, 0, 0.1794], ["Sr", "3a", 0, 0, 0.5682], ["La", "3a", 0, 0, 0.3079], ["La", "3a", 0, 0, 0.4363], ["La", "3a", 0, 0, 0.7401], ["La", "3a", 0, 0, 0.8721], ["O", "9b", 0.0003, 0.6175, 0.1517], ["O", "9b", 0.0205, 0.6421, 0.0372], ["O", "9b", 0.0505, 0.3366, 0.9237]]}}, "values": {"formation_energy_eV_per_atom": -3.305, "energy_above_hull_meV_per_atom": 113, "cohesive_energy_eV_per_atom": 6.22, "band_gap_eV": 3.53, "gap_is_direct": true, "least_direct_gap_eV": 3.53, "density_g_per_cm3": 5.37, "volume_Å3_per_atom": 18.61, "magnetic_order": "none", "dimensions_of_bonding": 3, "is_polar": true, "nearest_neighbours_Å": {"La–O": 2.3, "Sr–O": 2.44}, "neighbours": {"Sr1 and Sr2": "6 O (3 at 2.48 to 2.49 and 3 at 2.82 to 2.83 Å) [SrO₆ octahedron, uneven bonds, angles 72 to 111°]", "Sr3": "6 O (3 at 2.44 and 3 at 2.93 Å) [SrO₆ octahedron, uneven bonds, angles 70 to 114°]", "La1 and La2": "6 O at 2.34 to 2.57 Å", "La3": "6 O (3 at 2.30 and 3 at 2.85 Å) [distorted LaO₆ trigonal prism]", "La4": "6 O (3 at 2.39 and 3 at 2.42 Å) [LaO₆ octahedron]", "O1": "3 La (1 at 2.34, 1 at 2.42 and 1 at 2.85 Å) and 2 Sr at 2.48 and 2.93 Å", "O2": "3 La (1 at 2.30, 1 at 2.51 and 1 at 2.57 Å) and 1 Sr at 2.49 Å", "O3": "2 La at 2.36 and 2.39 Å and 3 Sr (1 at 2.44, 1 at 2.82 and 1 at 2.83 Å)"}, "shortest_distances_of_other_pairs_Å": {"Sr–La": 3.42, "La–La": 3.44, "Sr–Sr": 3.86}, "lowest_mixture_of_other_formulas": [{"formula": "La2O3", "space_group": "P-3m1", "share_of_atoms": 0.625, "formation_energy_eV_per_atom": -3.683, "structure_is_from": "the Materials Project"}, {"formula": "SrO", "space_group": "Fm-3m", "share_of_atoms": 0.375, "formation_energy_eV_per_atom": -2.976, "structure_is_from": "the Materials Project"}], "energy_above_that_mixture_meV_per_atom": 113}, "notes_on_the_results": {"notes": ["Through its 6 O, Sr1 shares a face with 1 La, edges with 3 La, and corners with 6 Sr (Sr–O–Sr 115 to 150°) and 6 La. Through their 6 O, Sr2 and Sr3 each share a face with 1 La, edges with 3 Sr and 3 La, and corners with 3 Sr (Sr–O–Sr 115 to 150°) and 6 La. Through its 6 O, each La shares faces with 0 to 1 Sr and 1 La, edges with 0 to 6 Sr and 0 to 3 La, and corners with 0 to 9 Sr and 3 to 6 La (La–O–La 136 to 144°).", "Another structure of this formula, one from the Materials Project in space group Cc, lies 74 meV per atom below the crystal. That structure has a formation energy of −3.379 eV per atom and 16.3 Å³ per atom, and is listed with 32 atoms in its primitive cell. On its own mesh of k-points, that structure's gap is 4.3 eV in r²SCAN.", "No moments survive from a start with parallel spins.", "The band gap is direct, at Γ."]}, "run_times": {"relaxation_and_ground_state": ["The learned potential PET-MAD, first guess at the structure, which DFT may not use (16 atoms): 12 s on 4 vCPUs (AMD EPYC).", "r²SCAN single point (16 atoms, 32 k-points, spin-polarised): 17 s on 4 vCPUs (AMD EPYC).", "r²SCAN single point (16 atoms, 196 k-points): 13 s on 16 vCPUs (AMD EPYC).", "r²SCAN relaxation (16 atoms, 32 k-points, 6 steps): 22 s on 4 vCPUs (AMD EPYC).", "r²SCAN single point with band energies (16 atoms, 32 k-points, bands at 50 k-points): 14 s on 16 vCPUs (AMD EPYC).", "r²SCAN single point with band energies (16 atoms, 32 k-points, bands at 3 k-points): 10 s on 4 vCPUs (AMD EPYC).", "Together these used 11 vCPU-minutes."]}}